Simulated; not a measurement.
{"formula": "C5H14AsF3O2P2", "space_group": "P-1", "property": "effective masses", "method": {"name": "r²SCAN+rVV10 without spin–orbit coupling or phonons, as the bare bands' conductivity masses, averaged over each edge's carriers at 300 K", "program": "The DFT code and BoltzTraP2 26.3.1"}, "notes": ["A carrier's mass is the harmonic mean over directions.", "The distance to the next band is the least at one k-point, among the states within 0.1 eV of the edge.", "Coordinates of k are in the reciprocal axes of the conventional cell.", "The remaining notes are on the crystal's structure and ground state.", "In a crystal of molecules, the gap in r²SCAN+rVV10 was typically 35 to 45% narrower than by G₀W₀ in our tests."], "caution": "Some of these results are doubtful; see the notes after them.", "structure": {"cell": {"a": 7.495, "b": 8.097, "c": 9.576, "alpha": 76.4, "beta": 78.27, "gamma": 64.69}, "sites": [["C", "2i", 0.0432, 0.4553, 0.3198], ["C", "2i", 0.1396, 0.6871, 0.0672], ["C", "2i", 0.2588, 0.9998, 0.2065], ["C", "2i", 0.2813, 0.6372, 0.3461], ["C", "2i", 0.3889, 0.3198, 0.8601], ["H", "2i", 0.0053, 0.3854, 0.2531], ["H", "2i", 0.021, 0.813, 0.1], ["H", "2i", 0.0892, 0.4245, 0.6518], ["H", "2i", 0.078, 0.6243, 0.0108], ["H", "2i", 0.0958, 0.357, 0.4171], ["H", "2i", 0.1341, 0.0537, 0.2883], ["H", "2i", 0.1383, 0.7262, 0.3971], ["H", "2i", 0.2036, 0.9911, 0.1125], ["H", "2i", 0.2558, 0.719, -0.0074], ["H", "2i", 0.2925, 0.2441, 0.8872], ["H", "2i", 0.3042, 0.4657, 0.8209], ["H", "2i", 0.3362, 0.0932, 0.1735], ["H", "2i", 0.357, 0.525, 0.4308], ["H", "2i", 0.4528, 0.3086, 0.9564], ["As", "2i", 0.3694, 0.9006, 0.6455], ["P", "2i", 0.239, 0.5223, 0.2225], ["P", "2i", 0.4274, 0.7756, 0.283], ["O", "2i", 0.4244, 0.3606, 0.1811], ["O", "2i", 0.4783, 0.2186, 0.5942], ["F", "2i", 0.1708, 0.076, 0.5513], ["F", "2i", 0.2505, 0.748, 0.6699], ["F", "2i", 0.2458, 0.9823, 0.8109]], "relaxed_in": "r²SCAN+rVV10", "starting_structure": "a measured one from the Crystallography Open Database"}, "values": {"electron_mass_mₑ": 2.4, "electron_masses_by_direction_mₑ": {"at 16° from [011]": 1.8, "at 13° from [01−1]": 1.9, "at 16° from the normal to the bc plane": 7.1}, "electron_density_of_states_mass_mₑ": 4.5, "effective_density_of_conduction_states_at_300_K_per_cm3": 2.4e+20, "conduction_bottom_at": "near k = (0.05, 0.21, 0.35)", "distance_to_the_next_conduction_band_eV": 0.03, "hole_mass_mₑ": 4.1, "hole_masses_by_direction_mₑ": {"at 5° from c": 1.9, "at 8° from the normal to the ac plane": 7.2, "at 16° from a": 20}, "hole_density_of_states_mass_mₑ": 7.3, "effective_density_of_valence_states_at_300_K_per_cm3": 4.9e+20, "valence_top_at": "zone-boundary point k = (0.5, 0, 0.5)", "distance_to_the_next_valence_band_eV": 0.0}, "ground_state": {"method": "r²SCAN+rVV10", "program": "dft", "energy_above_hull_meV_per_atom": 34, "magnetic_order": "none"}, "notes_on_the_results": {"notes": ["The remaining notes are on the crystal's structure and ground state.", "Its volume ends 5% smaller than in the measured structure from which it began. The calculation leaves out thermal and zero-point expansion."], "on_the_method": {"known_error": "We have no test on crystals of molecules or on bands as narrow as its holes', whose masses depend strongly on the functional, and whose real carriers often hop as small polarons."}}, "run_times": {"this_property": ["r²SCAN+rVV10 single point with band energies, 6 runs (54 atoms, 3×3×3 k-mesh): from 13 s (bands at 1 k-point) to 64 s (bands at 284 k-points) on 16 vCPUs, summing to 4.5 min.", "BoltzTraP2, band interpolation and Boltzmann transport (54 atoms, 4 bands, 569 irreducible k-points): 5 s on 4 vCPUs (AMD EPYC).", "Together these used 73 vCPU-minutes."]}}